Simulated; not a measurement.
{"formula": "LiAg2NbSe4", "space_group": "P-42m", "property": "refractive index and optical absorption", "method": {"name": "r²SCAN+rVV10 by independent particles, moved to HSE06's gap, without excitons, local fields, phonons or spin–orbit coupling", "program": "dft", "known_error": "In our tests on 54 crystals with direct gaps over 1.2 eV, it missed the refractive index measured below the gap by 3% on average, while Abbe numbers were about a quarter too high, and absorption near the edge was often only half the measured."}, "notes": ["The onsets share the error of HSE06's gap. In our tests on nine compounds of Cu with an early transition metal, HSE06 was usually too wide, by 0.3 eV on average, and in two such oxides of Ag it was within 0.25.", "The remaining notes are on the crystal's structure and ground state.", "r²SCAN+rVV10 puts Cu's and Ag's filled d levels too high, so such a compound's gap is typically 0.6 to 1.1 eV too narrow, and can close."], "structure": {"cell": {"a": 6.055, "c": 6.255}, "sites": [["Li", "1a", 0, 0, 0], ["Ag", "2f", 0.5, 0, 0.5], ["Nb", "1c", 0, 0, 0.5], ["Se", "4n", 0.2272, 0.2272, 0.2608]], "relaxed_in": "r²SCAN+rVV10", "starting_structure": "a calculated one, made by putting other elements into a structure from the Materials Project or the Crystallography Open Database and relaxing it with the learned potential PET-OMat"}, "values": {"refractive_index_at_long_wavelengths": 2.37, "electronic_permittivity": 5.62, "refractive_index_at_589_nm": 2.6, "refractive_index_at_589_nm_by_polarisation": {"across c": 2.62, "along c": 2.56}, "birefringence_at_long_wavelengths": 0.071, "birefringence_at_589_nm": 0.056, "abbe_number": null, "onset_of_direct_absorption_at_1_per_μm_eV": 2.52, "onset_above_band_gap_eV": 0.62, "onset_of_direct_absorption_at_10_per_μm_eV": 3.12, "direct_absorption_at_589_nm_per_μm": 0, "efficiency_of_an_ideal_solar_cell_0.5_μm_thick_by_direct_absorption_percent": 8.9}, "ground_state": {"method": "r²SCAN+rVV10", "program": "dft", "energy_above_hull_meV_per_atom": 35, "magnetic_order": "none"}, "notes_on_the_results": {"notes": ["Every transition is moved up by 0.58 eV, which makes the least direct gap 2.07 eV, as in HSE06. The band gap in HSE06 is 1.90 eV, and without phonons nothing is absorbed between the two.", "The transition across r²SCAN+rVV10's least direct gap, at M, is forbidden or nearly so: its Kane energy 2|p|²/m is under 0.01 eV. No transition at that point up to 3.0 eV higher has a mean Kane energy of 1 eV.", "Direct absorption that is under 1 per μm, but can still matter in a thick piece, begins at the least direct gap of 2.07 eV.", "Some polarisation reaches 1 per μm at 2.49 eV, and at 2.84 eV all of them do, a spread of 0.35 eV. By axis, it is first reached at 2.84 eV across c and 2.49 eV along c.", "Up to 9 eV, the mean ε₂, smoothed by 0.1 eV, has 6 peaks, of which the lowest in energy and the most prominent are 5.9 at 3.4 eV, 6.1 at 4.0 eV, 7.8 at 5.3 eV and 5.3 at 8.3 eV.", "The mean index rises by 0.3012 from 656 to 486 nm, for an Abbe number of 5.3, which doesn't count, since the crystal absorbs at or near those wavelengths.", "Sunlight (AM1.5G) offers 17.0 mA/cm² above the band gap of 1.90 eV, of which a film 500 nm thick on a mirror, with no reflection at its front, absorbs 6.2 by direct transitions. With only the radiative loss of a perfect absorber with that gap, a film's efficiency would be 8.9%."]}, "run_times": {"this_property": ["HSE06 single point with band energies (8 atoms, 5×5×5 k-mesh, bands at 4 k-points): 51 s on 16 vCPUs (Intel Xeon).", "r²SCAN+rVV10 single point with independent-particle optics (8 atoms, 5×5×5 k-mesh, 106 bands, k·p interpolation between the k-points): 51 s on 4 vCPUs (Intel Xeon).", "r²SCAN+rVV10 single point with independent-particle optics (8 atoms, 5×5×5 k-mesh, 1 k-point for the optics, 19 empty bands): 26 s on 4 vCPUs (Intel Xeon).", "Together these used 19 vCPU-minutes."]}}